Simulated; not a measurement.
{"formula": "Na2MgPdH6", "space_group": "P4/mmm", "property": "electric field gradients and quadrupole couplings", "method": {"name": "r²SCAN", "program": "dft", "known_error": "In our tests on 74 crystals, 83 quadrupole couplings of various elements lay typically 10% from the measured ones, and within 25% four times in five, though small ones can be far off."}, "notes": ["The gradients are for atoms at rest. Vzz is the tensor's principal value of largest size. A coupling is the size of eQVzz/h, for the isotope's tabulated quadrupole moment Q (Stone, IAEA, INDC(NDS)-0833, 2021). A site's number counts its element's sites in the structure's order.", "Our tests had no ²H."], "caution": "Some of these results are doubtful; see the notes after them.", "values": {"sites": {"Na": {"Vzz_1e21_V_per_m2": 0.24, "asymmetry": 0.0, "Vzz_axis": "along c", "isotope": "23Na", "quadrupole_coupling_size_MHz": 0.6, "highest_NQR_line_MHz": 0.3}, "Mg": {"Vzz_1e21_V_per_m2": 1.66, "asymmetry": 0.0, "isotope": "25Mg", "quadrupole_coupling_size_MHz": 7.97, "highest_NQR_line_MHz": 2.39}, "Pd": {"Vzz_1e21_V_per_m2": null}, "H1": {"Vzz_1e21_V_per_m2": 0.43, "asymmetry": 0.08, "isotope": "2H", "quadrupole_coupling_size_MHz": 0.03, "highest_NQR_line_MHz": 0.023}, "H2": {"Vzz_1e21_V_per_m2": 0.82, "asymmetry": 0.02, "isotope": "2H", "quadrupole_coupling_size_MHz": 0.057, "highest_NQR_line_MHz": 0.043}, "H3": {"Vzz_1e21_V_per_m2": 1.2, "asymmetry": 0.0, "isotope": "2H", "quadrupole_coupling_size_MHz": 0.083, "highest_NQR_line_MHz": 0.062}}}, "structure": {"cell": {"a": 3.743, "c": 7.29}, "sites": [["Na", "2g", 0, 0, 0.273], ["Mg", "1c", 0.5, 0.5, 0], ["Pd", "1d", 0.5, 0.5, 0.5], ["H", "2e", 0, 0.5, 0.5], ["H", "2f", 0, 0.5, 0], ["H", "2h", 0.5, 0.5, 0.2698]], "relaxed_in": "r²SCAN", "starting_structure": "a calculated one from the Alexandria database"}, "ground_state": {"method": "r²SCAN", "program": "dft", "energy_above_hull_meV_per_atom": 32, "magnetic_order": "none"}, "notes_on_the_results": {"notes": ["In 10²¹ V/m², Vzz comes out as −2.39 (asymmetry 0.00) at Pd. That isn't given as a value, since it changes much with the k-points.", "At Mg, H1, H2 and H3, a coarser mesh of k-points may change the gradient by up to a quarter, or by 0.04 × 10²¹ V/m² where it is small."]}, "run_times": {"this_property": ["r²SCAN single point with electric field gradients (10 atoms, 3,872 k-points): 6 s on 16 vCPUs (Intel Xeon).", "r²SCAN single point with electric field gradients (10 atoms, 1,728 k-points): 17 s on 4 vCPUs (Intel Xeon).", "Together these used 2.7 vCPU-minutes."]}}